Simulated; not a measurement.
{"material": "amorphous Al₆₀Si₂₁Ge₁₀Y₉ oxide", "family": "silicate glasses and oxynitrides", "design": {"base": "Al", "second": "Si", "second_percent": 21, "third": "Ge", "third_percent": 10, "fourth": "Y", "fourth_percent": 9, "nitrogen": 0}, "nominal_atomic_percent": {"Al": 22.6, "Ge": 3.77, "O": 62.34, "Si": 7.91, "Y": 3.39}, "method": "One cell of this glass, which learned potentials quenched from the melt and DFT then relaxed. One cell's values scatter about the glass's. Springs kept the hot anions from pairing. So fast a quench leaves more disorder than a real glass has, and the composition may really crystallise or unmix. VASP then calculated the cells in r²SCAN+rVV10 at one k-point, without spin. A cell counts as relaxed if no force is over 0.15 eV/Å. A learned potential proposes how the ions follow a strain or a field, and directions in which it slides are pinned. That can leave one cell's modulus a fifth too high. The moduli are Voigt's averages, an upper bound. Neighbours are counted within 1.32 times the cation's usual distance to its three nearest anions, and their means are over the cations. The mean bond length averages each kind of bond's median. The formation energy is from the elements' crystals and molecules, whose runs had their own cutoff and k-meshes, with no correction. The electrons' responses are plain r²SCAN's. The spectrum is of independent electrons on a finer mesh, with the empty bands raised by HSE06's shift. Tauc's line is fitted where α is 30,000 to 200,000 per cm, and no gap is given where it ends well below the cells' lowest transitions. The index is at 633 nm, from ε∞ in a finite field, with that spectrum's dispersion.", "check_against_measurements": {"summary": "Against measurements on dense films and bulk glasses of oxides and oxynitrides, this method's mean error, and its root-mean-square error in a change, were: density 1% low and 5% (45 cases); Young's modulus 18% low and 21% (29 cases); index 1% high and 3% (34 cases); dielectric constant κ 3% low and 37% (76 cases); Tauc gap 13% low and 23% (31 cases, and 1 with no value). Over amorphous materials of all sorts, they were 1% high and 2% for 50 bond lengths, and 1% high and 13% for 53 coordination numbers. No formation energy or thermal conductivity was compared.", "properties": {"density": {"bar": "met", "least_change_taken_as_resolved": "12%"}, "Young's modulus": {"bar": "missed, with an error in a change of 21% (23% among films), against a bar of 11% and 64% for predicting no change", "least_change_taken_as_resolved": "26%"}, "refractive index": {"bar": "missed, with an error in a change of 4.1% among films, against a bar of 3.5% and 19% for predicting no change", "least_change_taken_as_resolved": "7%"}, "dielectric constant κ": {"bar": "missed, with an error in a change of 37% (45% among films), against a bar of 15% and 90% for predicting no change", "least_change_taken_as_resolved": "57%"}, "Tauc gap": {"bar": "missed, with an error in a change of 23%, against a bar of 9% and 39% for predicting no change", "least_change_taken_as_resolved": "26%"}, "mean bond length": {"bar": "missed, with an error in a change of 2.7% among films, against a bar of 2% and 22% for predicting no change", "least_change_taken_as_resolved": "4%"}, "mean coordination number": {"bar": "missed, with an error in a change of 13% (15% among films), against a bar of 10% and 69% for predicting no change", "least_change_taken_as_resolved": "17%"}}}, "atoms_in_the_cell": {"Al": 23, "Ge": 4, "O": 63, "Si": 8, "Y": 3}, "density_g_per_cm3": 3.453, "youngs_modulus_gpa": 131.283, "mean_coordination": 4.658, "mean_bond_length_angstrom": 1.847, "formation_energy_ev_per_atom": -3.041, "static_dielectric_constant": 8.214, "refractive_index": 1.692, "tauc_gap_ev": 5.297, "bulk_modulus_gpa": 92.77, "shear_modulus_gpa": 51.926, "electronic_dielectric_constant": 2.817, "hse06_gap_between_levels_at_gamma_ev": 5.542, "failures": [], "structure_from_the_learned_potential": {"cubic_cell_side_angstrom": 10.516, "positions_angstrom": {"Al": [[7.465, 5.467, 1.671], [1.829, 6.698, 9.472], [1.135, 5.41, 4.17], [5.065, 10.065, 6.45], [0.343, 6.219, 1.834], [10.334, 5.408, 7.281], [8.731, 6.157, 9.944], [6.634, 1.243, 8.928], [6.223, 3.505, 3.95], [1.363, 8.663, 2.919], [6.785, 2.799, 1.293], [9.234, 3.657, 3.03], [4.568, 4.664, 1.407], [3.134, 2.989, 4.831], [4.108, 9.901, 1.501], [2.529, 4.829, 6.885], [7.402, 4.745, 5.831], [3.451, 7.051, 2.302], [8.76, 8.045, 2.249], [2.612, 2.365, 1.948], [0.587, 0.511, 0.738], [5.28, 1.002, 3.365], [5.881, 5.828, 9.069]], "Ge": [[9.154, 2.603, 7.483], [9.206, 7.352, 5.185], [0.55, 1.211, 3.75], [6.599, 7.409, 6.942]], "O": [[1.76, 8.8, 4.642], [5.298, 3.374, 0.338], [6.892, 1.288, 0.336], [6.702, 2.897, 5.72], [1.009, 4.977, 5.907], [9.611, 2.008, 3.461], [3.008, 4.735, 4.356], [9.718, 5.131, 8.987], [3.464, 0.149, 5.781], [9.783, 9.892, 8.265], [1.266, 5.837, 0.369], [5.704, 7.601, 8.658], [6.747, 5.7, 7.479], [0.261, 4.547, 2.772], [4.618, 2.486, 4.132], [9.881, 7.058, 6.757], [8.291, 3.757, 1.483], [6.341, 0.621, 7.234], [10.148, 6.444, 4.075], [6.228, 0.351, 4.92], [7.964, 4.297, 4.092], [7.845, 2.475, 8.623], [8.992, 4.225, 6.661], [1.664, 9.747, 7.3], [2.95, 3.078, 6.584], [4.276, 9.783, 8.048], [7.754, 8.728, 7.118], [8.516, 7.779, 9.465], [3.275, 7.586, 9.318], [9.445, 0.551, 0.396], [7.821, 9.403, 1.564], [2.825, 2.912, 9.51], [0.69, 7.936, 9.134], [4.948, 1.908, 8.78], [1.982, 2.278, 3.663], [3.684, 6.07, 6.391], [4.793, 9.426, 0.006], [4.392, 6.327, 1.073], [3.82, 1.087, 1.882], [7.492, 10.109, 9.394], [7.515, 6.681, 5.424], [5.206, 9.82, 2.856], [6.034, 4.478, 2.356], [0.862, 0.615, 5.353], [5.468, 8.381, 5.97], [7.046, 5.608, 10.364], [8.694, 1.352, 6.259], [1.435, 10.462, 9.745], [7.298, 7.0, 2.522], [5.617, 4.929, 4.999], [0.245, 2.532, 8.165], [8.693, 8.657, 4.082], [0.0, 8.077, 1.958], [2.882, 8.709, 1.949], [4.573, 4.715, 8.844], [3.063, 3.968, 1.697], [4.411, 6.956, 3.82], [1.156, 2.123, 0.988], [1.831, 6.645, 2.943], [6.624, 2.032, 2.855], [1.618, 5.338, 8.302], [0.884, 10.465, 2.502], [9.155, 6.192, 1.164]], "Si": [[1.962, 9.969, 5.692], [4.409, 3.256, 9.485], [4.229, 5.757, 4.915], [8.448, 9.041, 8.536], [0.76, 9.421, 8.645], [4.455, 8.622, 9.179], [7.094, 1.348, 5.955], [7.956, 0.026, 0.466]], "Y": [[2.778, 1.267, 8.038], [6.366, 8.368, 3.882], [0.814, 3.814, 10.003]]}}, "structure_relaxed_by_dft": {"cubic_cell_side_angstrom": 10.505, "positions_angstrom": {"Al": [[7.457, 5.46, 1.678], [1.83, 6.688, 9.467], [1.134, 5.401, 4.166], [5.056, 10.06, 6.433], [0.344, 6.212, 1.836], [10.329, 5.406, 7.278], [8.721, 6.156, 9.936], [6.622, 1.238, 8.916], [6.22, 3.497, 3.95], [1.359, 8.656, 2.911], [6.778, 2.796, 1.291], [9.227, 3.654, 3.026], [4.569, 4.665, 1.406], [3.132, 2.986, 4.825], [4.099, 9.897, 1.489], [2.53, 4.831, 6.883], [7.404, 4.742, 5.825], [3.441, 7.045, 2.297], [8.754, 8.029, 2.247], [2.6, 2.368, 1.949], [0.585, 0.508, 0.742], [5.269, 1.002, 3.357], [5.873, 5.826, 9.058]], "Ge": [[9.16, 2.589, 7.47], [9.208, 7.356, 5.182], [0.54, 1.203, 3.759], [6.59, 7.397, 6.927]], "O": [[1.733, 8.781, 4.638], [5.298, 3.373, 0.337], [6.879, 1.287, 0.333], [6.704, 2.898, 5.716], [1.012, 4.979, 5.902], [9.591, 2.007, 3.47], [3.008, 4.732, 4.353], [9.704, 5.123, 8.98], [3.452, 0.15, 5.758], [9.776, 9.889, 8.256], [1.272, 5.826, 0.375], [5.696, 7.594, 8.64], [6.745, 5.682, 7.475], [0.265, 4.537, 2.768], [4.615, 2.485, 4.128], [9.885, 7.062, 6.758], [8.287, 3.752, 1.478], [6.336, 0.617, 7.225], [10.134, 6.435, 4.065], [6.209, 0.351, 4.912], [7.957, 4.294, 4.083], [7.848, 2.46, 8.614], [8.998, 4.217, 6.651], [1.667, 9.719, 7.298], [2.941, 3.082, 6.575], [4.267, 9.781, 8.028], [7.75, 8.72, 7.099], [8.497, 7.773, 9.452], [3.267, 7.585, 9.3], [9.432, 0.539, 0.395], [7.807, 9.381, 1.561], [2.815, 2.906, 9.51], [0.681, 7.922, 9.144], [4.944, 1.906, 8.77], [1.976, 2.272, 3.666], [3.69, 6.069, 6.387], [4.798, 9.423, 10.504], [4.38, 6.325, 1.063], [3.808, 1.091, 1.88], [7.479, 10.098, 9.378], [7.518, 6.669, 5.424], [5.203, 9.813, 2.838], [6.032, 4.467, 2.353], [0.847, 0.61, 5.37], [5.459, 8.374, 5.955], [7.037, 5.608, 10.358], [8.695, 1.338, 6.241], [1.436, 10.453, 9.742], [7.296, 6.984, 2.537], [5.62, 4.927, 4.992], [0.273, 2.519, 8.152], [8.694, 8.66, 4.077], [0.001, 8.068, 1.948], [2.878, 8.703, 1.944], [4.556, 4.717, 8.839], [3.071, 3.963, 1.703], [4.408, 6.953, 3.808], [1.143, 2.123, 0.997], [1.827, 6.641, 2.944], [6.621, 2.027, 2.853], [1.612, 5.338, 8.293], [0.883, 10.452, 2.504], [9.146, 6.19, 1.165]], "Si": [[1.953, 9.947, 5.69], [4.401, 3.251, 9.475], [4.23, 5.755, 4.906], [8.439, 9.035, 8.518], [0.762, 9.406, 8.644], [4.45, 8.622, 9.158], [7.089, 1.342, 5.947], [7.938, 0.019, 0.464]], "Y": [[2.747, 1.28, 8.02], [6.365, 8.37, 3.873], [0.803, 3.805, 10.005]]}}, "run_times": ["melt and quench on the learned potential PET-MAD-S 1.6 (with VASP's single points, to correct its pressure), 6 runs (98 to 101 atoms): 6,228 to 6,896 s each on 4 vCPUs (AMD EPYC).", "r²SCAN+rVV10 relaxation in VASP, 6 runs (98 to 101 atoms): 314 to 759 s each on 16 vCPUs (AMD EPYC, Intel Xeon).", "r²SCAN response to a field in VASP, 4 runs (98 to 101 atoms): 580 to 1,502 s each on 16 vCPUs (AMD EPYC, Intel Xeon).", "r²SCAN+rVV10 force constants in VASP, 4 runs (98 to 101 atoms): 905 to 1,277 s each on 16 vCPUs (AMD EPYC, Intel Xeon).", "r²SCAN+rVV10 elastic constants in VASP, 6 runs (98 to 101 atoms): 1,300 to 1,836 s each on 16 vCPUs (AMD EPYC, Intel Xeon).", "HSE06 levels in VASP, 4 runs (98 to 101 atoms): 140 to 209 s each on 16 vCPUs (AMD EPYC, Intel Xeon).", "r²SCAN optical spectrum in VASP, 4 runs (98 to 101 atoms): 367 to 1,618 s each on 16 vCPUs (AMD EPYC, Intel Xeon)."]}